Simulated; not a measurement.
{"material": "amorphous Sn₅₀In₂₅Zn₂₅ oxide", "family": "amorphous oxide semiconductors", "design": {"base": "Sn", "second": "Zn", "second_percent": 25, "third": "In", "third_percent": 25, "fourth": null, "fourth_percent": 0}, "nominal_atomic_percent": {"In": 9.52, "O": 61.9, "Sn": 19.05, "Zn": 9.52}, "method": "One cell of this glass, which learned potentials quenched from the melt and DFT then relaxed. One cell's values scatter about the glass's. Springs kept the hot anions from pairing. So fast a quench leaves more disorder than a real glass has, and the composition may really crystallise or unmix. VASP then calculated the cells in r²SCAN+rVV10 at one k-point, without spin. A cell counts as relaxed if no force is over 0.15 eV/Å. A learned potential proposes how the ions follow a strain or a field, and directions in which it slides are pinned. That can leave one cell's modulus a fifth too high. The moduli are Voigt's averages, an upper bound. Neighbours are counted within 1.32 times the cation's usual distance to its three nearest anions, and their means are over the cations. The mean bond length averages each kind of bond's median. The formation energy is from the elements' crystals and molecules, whose runs had their own cutoff and k-meshes, with no correction. The electrons' responses are plain r²SCAN's. ε∞ is from our DFT code, by perturbation theory on a 3×3×3 mesh, with the cells as VASP had relaxed them. The ions' part of κ is VASP's, with Born charges from a finite field at one k-point. The spectrum is VASP's, of independent electrons on a 3×3×3 mesh, with the empty bands raised by HSE06's shift. Tauc's line is fitted where α is 30,000 to 200,000 per cm, and no gap is given where it ends well below the cells' lowest transitions. The index is at 633 nm, from our DFT code's ε∞, with that spectrum's dispersion.", "check_against_measurements": {"summary": "Against measurements on dense films and bulk glasses of oxides and oxynitrides, this method's mean error, and its root-mean-square error in a change, were: density 1% low and 5% (45 cases); Young's modulus 18% low and 21% (29 cases); index 1% high and 3% (34 cases); dielectric constant κ 3% low and 37% (76 cases); Tauc gap 13% low and 23% (31 cases, and 1 with no value). Over amorphous materials of all sorts, they were 1% high and 2% for 50 bond lengths, and 1% high and 13% for 53 coordination numbers. No formation energy or thermal conductivity was compared. Those cases had ε∞ from VASP's finite field at one k-point, so the index and κ with our DFT code's ε∞ haven't been compared with measurements.", "properties": {"density": {"bar": "met", "least_change_taken_as_resolved": "12%"}, "Young's modulus": {"bar": "missed, with an error in a change of 21% (23% among films), against a bar of 11% and 64% for predicting no change", "least_change_taken_as_resolved": "26%"}, "refractive index": {"bar": "missed, with an error in a change of 4.1% among films, against a bar of 3.5% and 19% for predicting no change", "least_change_taken_as_resolved": "7%"}, "dielectric constant κ": {"bar": "missed, with an error in a change of 37% (45% among films), against a bar of 15% and 90% for predicting no change", "least_change_taken_as_resolved": "57%"}, "mean bond length": {"bar": "missed, with an error in a change of 2.7% among films, against a bar of 2% and 22% for predicting no change", "least_change_taken_as_resolved": "4%"}, "mean coordination number": {"bar": "missed, with an error in a change of 13% (15% among films), against a bar of 10% and 69% for predicting no change", "least_change_taken_as_resolved": "17%"}}}, "atoms_in_the_cell": {"In": 10, "O": 62, "Sn": 19, "Zn": 9}, "density_g_per_cm3": 6.373, "youngs_modulus_gpa": 87.152, "mean_coordination": 5.447, "mean_bond_length_angstrom": 2.08, "formation_energy_ev_per_atom": -1.703, "static_dielectric_constant": 14.532, "refractive_index": 2.136, "bulk_modulus_gpa": 90.619, "shear_modulus_gpa": 32.527, "electronic_dielectric_constant": 4.292, "hse06_gap_between_levels_at_gamma_ev": 2.052, "failures": [], "structure_from_the_learned_potential": {"cubic_cell_side_angstrom": 10.936, "positions_angstrom": {"In": [[9.345, 5.679, 5.018], [8.626, 2.142, 3.246], [10.416, 7.402, 0.326], [4.697, 5.081, 8.153], [4.359, 5.559, 2.676], [1.576, 0.518, 7.29], [0.866, 1.723, 1.371], [3.154, 8.042, 7.727], [0.377, 5.808, 7.803], [1.26, 10.086, 10.433]], "O": [[5.333, 8.946, 7.85], [2.029, 1.129, 10.677], [1.192, 7.515, 6.922], [5.841, 5.512, 1.15], [10.808, 4.239, 6.406], [6.086, 6.46, 7.044], [8.325, 4.949, 0.389], [10.34, 10.753, 0.465], [0.526, 2.047, 8.383], [7.664, 10.472, 10.839], [1.975, 8.918, 4.062], [3.268, 6.157, 0.855], [2.779, 4.92, 7.081], [7.922, 10.631, 3.15], [4.61, 10.911, 0.036], [7.874, 7.492, 4.785], [10.598, 1.364, 3.204], [3.4, 3.636, 9.697], [1.728, 3.677, 4.21], [5.482, 2.531, 0.291], [3.59, 6.565, 9.204], [9.291, 4.61, 8.665], [10.8, 7.413, 9.23], [10.298, 9.401, 5.759], [7.903, 1.919, 1.168], [1.07, 0.59, 5.221], [3.782, 7.501, 5.759], [10.298, 2.572, 0.186], [1.913, 0.125, 2.291], [5.127, 3.72, 6.461], [9.457, 6.753, 6.947], [4.667, 0.563, 5.539], [6.476, 5.113, 9.301], [2.997, 9.965, 6.831], [5.42, 9.136, 4.328], [4.463, 3.699, 3.836], [7.352, 3.889, 2.973], [8.513, 7.771, 0.98], [5.884, 8.163, 10.616], [6.442, 0.298, 8.434], [7.905, 7.39, 9.198], [8.607, 1.726, 8.726], [2.11, 2.431, 6.394], [9.595, 1.825, 6.046], [2.934, 9.117, 9.596], [3.883, 8.583, 1.709], [7.873, 4.603, 6.019], [5.752, 5.88, 4.186], [2.459, 6.18, 3.344], [10.089, 9.226, 3.037], [0.046, 6.436, 4.082], [7.073, 1.999, 4.69], [5.247, 0.573, 2.61], [8.692, 9.703, 8.211], [3.575, 1.232, 8.339], [0.877, 4.629, 9.442], [7.445, 10.349, 5.744], [0.504, 10.116, 8.467], [1.867, 3.635, 1.558], [1.148, 8.445, 0.826], [10.082, 3.862, 3.732], [0.294, 5.565, 0.981]], "Sn": [[3.318, 3.71, 5.507], [0.316, 2.505, 5.031], [3.915, 1.68, 10.258], [6.853, 3.734, 1.036], [4.785, 10.872, 7.41], [7.148, 6.578, 10.904], [9.832, 2.935, 7.692], [10.324, 8.643, 7.642], [6.933, 9.319, 9.158], [9.057, 1.087, 10.55], [6.182, 0.177, 4.289], [3.898, 7.882, 10.791], [6.335, 3.919, 4.788], [5.824, 7.478, 5.359], [2.189, 4.811, 10.883], [7.813, 5.819, 7.857], [8.714, 9.279, 4.576], [0.643, 10.376, 3.693], [0.804, 4.951, 2.916]], "Zn": [[3.592, 9.504, 4.98], [6.247, 0.602, 0.941], [2.027, 3.297, 8.22], [3.776, 10.526, 1.856], [10.022, 4.374, 10.582], [2.183, 7.924, 2.356], [8.156, 0.422, 7.229], [1.736, 7.185, 5.051], [8.777, 9.689, 1.516]]}}, "structure_relaxed_by_dft": {"cubic_cell_side_angstrom": 10.91, "positions_angstrom": {"In": [[9.316, 5.661, 5.0], [8.599, 2.111, 3.241], [10.402, 7.422, 0.356], [4.672, 5.055, 8.152], [4.36, 5.514, 2.682], [1.542, 0.505, 7.258], [0.891, 1.752, 1.373], [3.131, 8.017, 7.713], [0.384, 5.79, 7.786], [1.28, 10.075, 10.41]], "O": [[5.338, 8.913, 7.793], [2.033, 1.152, 10.639], [1.174, 7.506, 6.917], [5.852, 5.504, 1.172], [10.777, 4.238, 6.37], [6.058, 6.433, 7.036], [8.326, 4.945, 0.393], [10.318, 10.689, 0.444], [0.478, 2.033, 8.344], [7.636, 10.45, 10.803], [1.957, 8.893, 4.058], [3.293, 6.153, 0.877], [2.761, 4.923, 7.052], [7.915, 10.618, 3.148], [4.599, 10.884, 0.026], [7.841, 7.46, 4.758], [10.57, 1.352, 3.168], [3.415, 3.646, 9.66], [1.738, 3.648, 4.175], [5.461, 2.546, 0.309], [3.537, 6.531, 9.208], [9.268, 4.612, 8.642], [10.762, 7.383, 9.233], [10.264, 9.388, 5.755], [7.901, 1.912, 1.152], [1.065, 0.585, 5.184], [3.757, 7.477, 5.753], [10.284, 2.559, 0.183], [1.909, 0.117, 2.26], [5.114, 3.685, 6.465], [9.423, 6.751, 6.924], [4.639, 0.574, 5.517], [6.458, 5.101, 9.293], [2.973, 9.94, 6.815], [5.389, 9.112, 4.303], [4.46, 3.66, 3.827], [7.339, 3.869, 2.98], [8.486, 7.749, 1.002], [5.865, 8.139, 10.577], [6.404, 0.313, 8.417], [7.888, 7.384, 9.175], [8.554, 1.749, 8.702], [2.098, 2.416, 6.377], [9.552, 1.816, 6.003], [2.95, 9.114, 9.559], [3.915, 8.574, 1.723], [7.863, 4.566, 6.034], [5.727, 5.852, 4.212], [2.475, 6.153, 3.358], [10.061, 9.167, 3.014], [0.049, 6.423, 4.077], [7.059, 1.979, 4.706], [5.237, 0.598, 2.611], [8.665, 9.692, 8.197], [3.567, 1.251, 8.31], [0.882, 4.613, 9.422], [7.41, 10.287, 5.738], [0.511, 10.073, 8.454], [1.898, 3.651, 1.532], [1.204, 8.42, 0.815], [10.062, 3.852, 3.702], [0.308, 5.58, 0.989]], "Sn": [[3.308, 3.693, 5.499], [0.314, 2.5, 5.007], [3.922, 1.686, 10.221], [6.86, 3.729, 1.034], [4.753, 10.843, 7.386], [7.137, 6.566, 10.881], [9.773, 2.943, 7.647], [10.288, 8.615, 7.639], [6.904, 9.301, 9.133], [9.052, 1.073, 10.506], [6.163, 0.165, 4.285], [3.886, 7.88, 10.776], [6.326, 3.896, 4.796], [5.789, 7.469, 5.361], [2.214, 4.844, 10.836], [7.789, 5.812, 7.843], [8.696, 9.239, 4.565], [0.629, 10.344, 3.656], [0.815, 4.948, 2.905]], "Zn": [[3.56, 9.498, 4.958], [6.234, 0.607, 0.943], [2.014, 3.266, 8.21], [3.769, 10.514, 1.853], [10.024, 4.367, 10.561], [2.209, 7.898, 2.369], [8.123, 0.434, 7.201], [1.724, 7.155, 5.049], [8.726, 9.668, 1.506]]}}, "run_times": ["r²SCAN response to a field in our DFT code, 4 runs (97 to 102 atoms): 27 to 37 s each on one H100."]}